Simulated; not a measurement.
{"formula": "ZnF2", "space_group": "P4_2/mnm", "property": "relaxed structure and ground state", "method": {"name": "vdW-DF-cx", "program": "VASP 6.6.1", "in_general": "The crystal is relaxed with density functional theory in VASP, a plane-wave PAW code, using vdW-DF-cx, a nonlocal van der Waals functional, with spin. DFT starts from a learned potential's guess (PET-MAD or PET-OMat) where that lies near the starting structure, and from the starting structure too where the guess goes far. A few collinear magnetic orders are tried wherever a moment survives, and the relaxation keeps the starting symmetry unless such an order lowers it. All this is at 0 K, for perfectly ordered crystals, without zero-point energy, spin–orbit coupling or a Hubbard U. VASP gives the energies, forces and stresses, and our own optimiser moves the atoms and the cell, with the stress corrected for the finite cutoff."}, "values": {"volume_Å3_per_atom": 11.74, "density_g_per_cm3": 4.88, "formation_energy_eV_per_atom": -2.339, "band_gap_eV": 3.57, "least_direct_gap_eV": 3.57, "magnetic_order": "none"}, "structure": {"cell": {"a": 4.733, "c": 3.143}, "sites": [["Zn", "2a", 0, 0, 0], ["F", "4f", 0.3035, 0.3035, 0]], "relaxed_in": "vdW-DF-cx", "starting_structure": "a measured one from the Crystallography Open Database", "before_relaxation": {"space_group": "P4_2/mnm", "cell": {"a": 4.704, "c": 3.134}, "sites": [["Zn", "2a", 0, 0, 0], ["F", "4f", 0.3035, 0.3035, 0]]}}, "measured": ["Measured at 293 K: a = 4.704 Å and c = 3.134 Å (O'Toole and Streltsov, Acta Crystallographica B, 2001; COD 2103615). The relaxed volume is 1.5% larger. In the measured cell, the relaxed fractional coordinates put every atom within 0.01 Å of its measured place."], "notes_on_the_results": {"notes": ["Relaxed ZnF₂: space group P4_2/mnm, 6 atoms in the primitive cell, 11.74 Å³ per atom, 4.88 g/cm³", "Neighbours: Zn has 6 F (2 at 2.03 and 4 at 2.05 Å) [ZnF₆ octahedron, angles 80 to 100°]. F has 3 Zn (1 at 2.03 and 2 at 2.05 Å). The shortest Zn–Zn distance is 3.14 Å.", "Formation energy: −2.339 eV per atom, from hcp Zn (space group P6_3/mmc) and F₂ molecules.", "Magnetism: no moments survive from a start with parallel spins.", "Band gap (vdW-DF-cx): 3.57 eV, direct, at Γ."]}, "run_times": {"this_calculation": ["VASP, vdW-DF-cx single point, 2 runs (6 atoms): 19 s (72 k-points, spin-polarised, light settings) and 40 s (300 k-points) on 16 vCPUs (AMD EPYC).", "The learned potential PET-OMat, finite-difference Hessian to precondition DFT's relaxation (6 atoms): 17 s on 4 vCPUs (AMD EPYC).", "VASP, vdW-DF-cx relaxation (6 atoms, 72 k-points, 3 steps): 68 s on 16 vCPUs (AMD EPYC).", "VASP, vdW-DF-cx single point with band energies (6 atoms, 175 k-points, bands at 110 k-points): 65 s on 16 vCPUs (AMD EPYC).", "Together these used 52 vCPU-minutes."]}}